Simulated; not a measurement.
{"formula": "BaAu2Al", "space_group": "Pnma", "property": "surface energy and work function", "of": {"face": "(1 0 1)", "termination": "Au, with Ba at 0.16 Å and Au at 1.81 Å beneath it as cut"}, "method": {"name": "r²SCAN on a slab", "program": "dft", "known_error": "In our r²SCAN tests, work functions were 0.2 eV too low on average and up to 0.7 (37 faces of 16 crystals), and five elements' mean surface energies within 21% of measurement; compounds' are untested."}, "notes": ["The surface stress is rough: in our test on one face of a metal, it went from 0.8 to 1.9 N/m with the mesh and the thickness.", "The cut isn't flat, but goes round some atoms.", "The cut breaks 19.1 Ba–Au (3.42 to 3.65 Å), 9.5 Ba–Al (3.62 to 3.78 Å) and 3.2 Au–Al (2.59 Å) bonds per nm², for the two new faces together.", "The slab is bare and stoichiometric. A learned potential (PET-OMat) chose its cut and starting positions, from which r²SCAN relaxed it. A reconstruction may have been missed, and no other thickness was tried.", "The values leave out spin–orbit coupling."], "structure": {"cell": {"a": 7.766, "b": 4.652, "c": 11.054}, "sites": [["Ba", "4c", 0.1462, 0.25, 0.129], ["Au", "4c", 0.1592, 0.25, 0.7992], ["Au", "4c", 0.1829, 0.25, 0.4266], ["Al", "4c", 0.4714, 0.25, 0.894]], "relaxed_in": "r²SCAN", "starting_structure": "a guess, made by putting other elements into another crystal's structure, and relaxing or resizing it with learned potentials", "slab": {"atoms": 32, "thickness_A": 12.7, "surface_cell": {"a": 4.65, "b": 13.51, "gamma": 90.0}}}, "values": {"surface_energy_J_per_m2": 0.78, "work_function_eV": 2.47, "tensile_surface_stress_averaged_over_directions_N_per_m": 0.1, "outer_atoms_move_out_from_slab_middle_A": {"Au": -0.23}}, "ground_state": {"method": "r²SCAN", "program": "dft", "energy_above_hull_meV_per_atom": 2, "magnetic_order": "none"}, "notes_on_the_results": {"notes": ["Another cut of this face gives 0.77 J/m²."]}, "run_times": {"this_property": ["The learned potential PET-OMat, first guess at the structure, which DFT may not use (16 atoms): 7 s on 4 vCPUs (Intel Xeon).", "The learned potential PET-OMat, screening and relaxations of candidate slabs, 3 runs (at most 112 atoms): from 40 s (1 face) to 4.4 min (15 faces) on 16 vCPUs, summing to 5.8 min.", "r²SCAN relaxation in a fixed cell, 5 runs (cell with vacuum): from 32 s (16 atoms, 40 k-points, 4 steps) to 2.3 min (32 atoms, 32 k-points, 5 steps) on 16 vCPUs (Intel Xeon), summing to 7.5 min.", "r²SCAN single point, 8 runs: from 25 s (16 atoms, 84 k-points, cell with vacuum) to 1.7 min (32 atoms, 48 k-points, cell with vacuum) on 16 vCPUs, summing to 6.6 min.", "Together these used 5.3 vCPU-hours.", "These runs were for 5 cuts of its faces together."]}}